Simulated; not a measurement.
{"material": "VCoB3", "space_group": "Cmcm (63)", "method": "Plane-wave PAW DFT in our DFT code, on a perfect, fully ordered crystal, which may really be disordered, or stable only at another pressure or temperature. The main method, r²SCAN, relaxed it at 0 K within its space group, and searched its primitive cell for a lower electronic or magnetic state. Its Fermi surface is in r²SCAN, PBEsol, LAK (the meta-GGA of Lebeda, Aschebrock and Kümmel) and HSE06, all from that structure and any moments, with no further search. Spin–orbit coupling is left out unless it's named. The interpolated bands were cut into sheets at a row of energies, for a thermal mean at 295 K, and Chambers's formula was summed over the electrons' semiclassical orbits on them, without magnetic breakdown. Except in any section on phonons, the scattering isn't calculated. Every state is assumed to have either the same mean free path λ or the same relaxation time, whose size then cancels from the weak-field Hall coefficient.", "definitions": "The Hall tensor R is that of E = (R B) × J, and is negative for electrons. Its mean is a third of its trace. The Hall density is 1/|eR|, from that mean, and counts the carriers only for a single round pocket. ρλ is the resistivity times an equal path, and its mean is that of the mean conductivity. The Hall mobility is the size of the mean R over the mean resistivity, so in an anisotropic metal it mixes directions. It's left out where the anisotropy is extreme, or puts it above the mobility for every choice of axes. The ballistic conductance is per area of the named plane. x lies along a, y in the plane of a and b, and z at right angles to both.", "tests": "Our tests, as shares of a Hall tensor's largest component (or of 0.5e-10 m³/C, if that is more), for assumed scattering: in the main method, finer meshes and sheets moved about 4,000 metals' tensors at 0 K by a median 0.3%, about one in 100 by over 10%, and the worst by 56%. Our own sum over the triangles stands in for the orbits where the usual sheets failed, where ρλ differs over tenfold between directions, or where the tensors at 0 and 295 K lie very far apart. In PBEsol, VASP with BoltzTraP2 repeated 131 cells of up to 8 atoms within a median 2.5% for equal paths and 5% for equal times, though a tenth were over about 20% off, and the worst 73%. The finer settings moved the mean transverse magnetoresistance at 100 T nm by a median 0.3% of itself and up to 20%, where it's over 0.001%. HSE06's k-mesh is twice as coarse as the others', and neither it nor the phonons' meshes were tested.", "lab_check": "Our Hall coefficients missed their lab check, which was fixed beforehand for equal paths. In 15 nonmagnetic compounds at room temperature, two of them silicides and none an aluminide, the main method's differed from the measured ones by a median 59%, with one sign wrong, and 5 of 14 elements' signs were wrong too. For equal times the compounds' differed by 57%, with no sign wrong. With the phonons' own scattering they differed by 39%, with no sign wrong, in the 14 that gave a value. Most of the measurements are of films or were read off figures, and three doubtful ones were left out. Other studies of three of our worst misses, which we looked for only afterwards, differ from those used by up to tenfold and lie nearer to ours, so these figures may overstate our errors up to twofold.", "doubts": ["Some of these results are doubtful; see the notes after them."], "with_the_phonons'_scattering": "Its phonons weren't calculated, so its stability is unchecked too.", "Hall_coefficient_at_295_K_for_assumed_scattering_1e-10_m3_C": {"r²SCAN": {"equal_mean_free_paths": {"field along a": -1.05, "field along b": -2.27, "field along c": 1.51, "mean": -0.602}, "equal_relaxation_times": {"field along a": -0.92, "field along b": -1.08, "field along c": 3.14, "mean": 0.379}}, "PBEsol": {"equal_mean_free_paths": {"field along a": -1.16, "field along b": -2.13, "field along c": 1.55, "mean": -0.577}, "equal_relaxation_times": {"field along a": -0.975, "field along b": -1.15, "field along c": 2.97, "mean": 0.282}}, "LAK": {"equal_mean_free_paths": {"field along a": -1.1, "field along b": -2.37, "field along c": 1.32, "mean": -0.714}, "equal_relaxation_times": {"field along a": -0.918, "field along b": -1.1, "field along c": 3.21, "mean": 0.399}}, "HSE06": {"equal_mean_free_paths": {"field along a": -0.085, "field along b": -1.54, "field along c": 2.13, "mean": 0.17}, "equal_relaxation_times": {"field along a": -0.327, "field along b": -0.637, "field along c": 3.32, "mean": 0.785}}}, "its_mean_for_equal_paths": {"sign": "The methods disagree on its sign.", "range_across_methods_1e-10_m3_C": 0.884, "as_percent_of_their_mean_size": 170.0, "equal_times_give_the_opposite_sign_in": ["r²SCAN", "PBEsol", "LAK"]}, "by_band_in_r²SCAN_for_equal_paths": {"about": "The bands near the Fermi level, upwards in energy, but for those with next to no part. Two that a screw axis sticks together on a face of the zone count as one.", "bands": [{"percent_of_the_conductivity": 98.8, "part_of_the_mean_Hall_coefficient_1e-10_m3_C": -0.055}, {"percent_of_the_conductivity": 1.2, "part_of_the_mean_Hall_coefficient_1e-10_m3_C": -0.548}]}, "magnetoresistance": {"about": "The rise of the resistivity in a field, in % and to no finer than 0.001, for equal paths. It depends only on the field times the path. A mean is over fields and currents along x, y and z. These values have no lab check.", "transverse_mean": {"r²SCAN": {"100 T nm": 0.96, "1000 T nm": 31.0}, "PBEsol": {"100 T nm": 1.0, "1000 T nm": 31.0}, "LAK": {"100 T nm": 0.98, "1000 T nm": 31.0}, "HSE06": {"100 T nm": 0.81, "1000 T nm": 29.0}}, "longitudinal_mean": {"r²SCAN": {"100 T nm": 0.43, "1000 T nm": 11.0}, "PBEsol": {"100 T nm": 0.43, "1000 T nm": 11.0}, "LAK": {"100 T nm": 0.42, "1000 T nm": 11.0}, "HSE06": {"100 T nm": 0.37, "1000 T nm": 11.0}}, "in_r²SCAN_at_100_T_nm": {"field along x": {"current along x": 0.33, "current along y": 1.4, "current along z": 0.3}, "field along y": {"current along x": 1.2, "current along y": 0.7, "current along z": 0.63}, "field along z": {"current along x": 0.65, "current along y": 1.6, "current along z": 0.26}}}, "Fermi_surface": {"r²SCAN": {"rho_lambda_1e-16_ohm_m2": {"along a": 11.3, "along b": 28.9, "along c": 10.5, "mean": 13.7}, "mean_speed_1e5_m_s": 3.64, "ballistic_conductance_1e15_S_m2": {"(001)": 0.653, "(100)": 0.631, "(010)": 0.337, "(110)": 0.624, "(101)": 0.616, "(011)": 0.646, "(111)": 0.614}}, "PBEsol": {"rho_lambda_1e-16_ohm_m2": {"along a": 11.9, "along b": 28.1, "along c": 10.2, "mean": 13.8}, "mean_speed_1e5_m_s": 3.49, "ballistic_conductance_1e15_S_m2": {"(001)": 0.664, "(100)": 0.612, "(010)": 0.34, "(110)": 0.605, "(101)": 0.611, "(011)": 0.657, "(111)": 0.609}}, "LAK": {"rho_lambda_1e-16_ohm_m2": {"along a": 11.2, "along b": 29.3, "along c": 10.5, "mean": 13.7}, "mean_speed_1e5_m_s": 3.62, "ballistic_conductance_1e15_S_m2": {"(001)": 0.652, "(100)": 0.636, "(010)": 0.337, "(110)": 0.628, "(101)": 0.618, "(011)": 0.646, "(111)": 0.616}}, "HSE06": {"rho_lambda_1e-16_ohm_m2": {"along a": 11.1, "along b": 31.1, "along c": 10.8, "mean": 13.9}, "mean_speed_1e5_m_s": 4.61, "ballistic_conductance_1e15_S_m2": {"(001)": 0.638, "(100)": 0.634, "(010)": 0.318, "(110)": 0.627, "(101)": 0.611, "(011)": 0.632, "(111)": 0.608}}}, "at_0_K": {"Hall_coefficient_1e-10_m3_C": {"r²SCAN": {"equal_mean_free_paths": {"field along a": -1.49, "field along b": -2.8, "field along c": 1.1, "mean": -1.06}, "equal_relaxation_times": {"field along a": -0.891, "field along b": -1.26, "field along c": 3.28, "mean": 0.375}}}, "largest_change_of_a_component_with_finer_meshes_and_sheets_in_r²SCAN": {"equal_mean_free_paths": {"1e-10_m3_C": 0.005, "percent_of_the_largest_component": 0.2}, "equal_relaxation_times": {"1e-10_m3_C": 0.009, "percent_of_the_largest_component": 0.3}}}, "copper_calculated_likewise": {"Hall_coefficient_at_295_K_1e-10_m3_C": {"with_the_phonons'_scattering": {"r²SCAN": -0.399, "PBEsol": -0.389, "RPBE": -0.477}, "equal_mean_free_paths": {"r²SCAN": -0.357, "PBEsol": -0.358, "LAK": -0.35, "HSE06": -0.375}, "equal_relaxation_times": {"r²SCAN": -0.452, "PBEsol": -0.453, "LAK": -0.444, "HSE06": -0.472}}, "transverse_magnetoresistance_at_100_T_nm_percent": {"r²SCAN": 0.027, "PBEsol": 0.027, "LAK": 0.027, "HSE06": 0.028}}, "structure_in_r²SCAN": {"conventional_cell": {"lengths_A": [2.9884, 17.3751, 2.9646], "angles_deg": [90.0, 90.0, 90.0]}, "primitive_vectors_A": [[1.4942, -8.6876, 0.0], [1.4942, 8.6876, 0.0], [0.0, 0.0, 2.9646]], "fractional_sites": [["V", 0.9253, 0.0747, 0.25], ["V", 0.0747, 0.9253, 0.75], ["Co", 0.2041, 0.7959, 0.25], ["Co", 0.7959, 0.2041, 0.75], ["B", 0.6249, 0.3751, 0.25], ["B", 0.3751, 0.6249, 0.75], ["B", 0.5251, 0.4749, 0.25], ["B", 0.4749, 0.5251, 0.75], ["B", 0.3203, 0.6797, 0.25], ["B", 0.6797, 0.3203, 0.75]]}, "notes_on_the_results": {"doubts": ["In HSE06 the program warned of a possible lower state, with a gap or unpaired spins, though true metals can get that warning too. None was searched for.", "The mean Hall coefficient's sign depends on the scattering: r²SCAN's for equal paths is the opposite of that for equal times, and so may be wrong.", "In r²SCAN its ρλ differs 2.8-fold between directions, so a polycrystal's Hall coefficient can lie far from this mean."]}, "run_times": ["r²SCAN relaxation of the crystal, with a search for lower electronic states, in our DFT code (10 atoms): 450 s on 32 vCPUs (AMD EPYC).", "r²SCAN Fermi sheets at 295 K, with their orbits in a magnetic field, in our DFT code (10 atoms): 412 s on 16 vCPUs (Intel Xeon).", "r²SCAN Fermi sheets at 0 K, with their orbits in a magnetic field, in our DFT code, 2 runs (10 atoms): 53 to 185 s each on 16 vCPUs (Intel Xeon).", "PBEsol Fermi sheets at 295 K, with their orbits in a magnetic field, in our DFT code (10 atoms): 110 s on 16 vCPUs (AMD EPYC).", "LAK Fermi sheets at 295 K, with their orbits in a magnetic field, in our DFT code (10 atoms): 268 s on 16 vCPUs (Intel Xeon).", "HSE06 Fermi sheets at 295 K, with their orbits in a magnetic field, in our DFT code (10 atoms): 176 s on 16 vCPUs (AMD EPYC)."]}